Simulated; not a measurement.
{"formula": "Eu2NiO4", "space_group": "I4/mmm", "property": "relaxed structure and formation energy", "method": {"name": "r²SCAN+U (U = 2.4 eV on Ni)", "program": "dft", "known_error": "On oxides and halides with a U in our tests, it missed measured formation enthalpies by 0.03 eV per atom and volumes by 1% on average. Its competing phases and elements may have used any of our builds. Put on one zero, their energies agreed within 0.13 meV per atom in nine of ten, but about one magnetic run in fifty ended in another state."}, "notes": ["A learned potential took the relaxation's first steps, and DFT finished it. No distortion of lower symmetry was looked for, except any that an order of spins or orbitals brings, so the crystal may be unstable against one.", "The hull is built from a list of measured and predicted phases of these elements, in the same method. Most of those were relaxed by a learned potential and then loosely by DFT, which in a few left the potential's cell as it was.", "The energies of the metals with a U, and of O₂, F₂ and Cl₂, each have a shift that is fitted to measured formation enthalpies.", "The states at the Fermi level are averaged over about 0.1 eV.", "A label such as O1 counts that element's sites, in the structure's order.", "The formation energy is relative to distorted bcc Eu (antiferromagnetic in r²SCAN), Ni's fitted energy and O₂'s fitted energy.", "The relaxed crystal is itself among the listed phases, one from the Materials Project.", "r²SCAN puts Eu's filled 4f levels too high, which narrows the gap of a compound of divalent Eu or closes it, and its volume can be 5% too small. It also binds trivalent Eu too weakly, by about 0.6 eV for each Eu atom beyond its usual error, in our test against measurement.", "r²SCAN+U can choose the wrong magnetic order, or give one to a crystal that really has none."], "caution": "Some of these results are doubtful; see the notes after them.", "structure": {"cell": {"a": 3.748, "c": 12.29}, "sites": [["Eu", "4e", 0, 0, 0.3601], ["Ni", "2a", 0, 0, 0], ["O", "4c", 0, 0.5, 0], ["O", "4e", 0, 0, 0.1736]], "relaxed_in": "r²SCAN+U (U = 2.4 eV on Ni)", "before_relaxation": {"source": "a calculated one from the Alexandria database", "space_group": "I4/mmm", "cell": {"a": 3.802, "c": 12.284}, "sites": [["Eu", "4e", 0, 0, 0.3599], ["Ni", "2a", 0, 0, 0], ["O", "4c", 0, 0.5, 0], ["O", "4e", 0, 0, 0.1727]]}}, "values": {"formation_energy_eV_per_atom": -2.588, "energy_above_hull_meV_per_atom": 68, "band_gap_eV": 0.0, "states_at_fermi_level_per_eV_per_atom": 0.98, "unenhanced_sommerfeld_coefficient_mJ_per_K2_per_mol_of_atoms": 2.31, "density_g_per_cm3": 8.2, "volume_Å3_per_atom": 12.33, "magnetic_order": "ferrimagnetic", "kind_of_order_is_decided_in_this_method": true, "net_moment_μB_per_formula_unit": 11.2, "dimensions_of_bonding": 3, "is_polar": false, "nearest_neighbours_Å": {"Ni–O": 1.87, "Eu–O": 2.29}, "neighbours": {"Eu": "9 O (1 at 2.29, 4 at 2.54 and 4 at 2.68 Å)", "Ni": "6 O (4 at 1.87 and 2 at 2.13 Å) [NiO₆ octahedron, uneven bonds]", "O1": "2 Ni at 1.87 Å (180° apart) and 4 Eu at 2.54 Å", "O2": "1 Ni at 2.13 Å and 5 Eu (1 at 2.29 and 4 at 2.68 Å)"}, "shortest_distances_of_other_pairs_Å": {"Eu–Ni": 3.16, "Eu–Eu": 3.44, "Ni–Ni": 3.75}, "lowest_mixture_of_other_formulas": [{"formula": "Eu2O3", "space_group": "Ia-3", "share_of_atoms": 0.714, "formation_energy_eV_per_atom": -3.226}, {"formula": "NiO", "space_group": "Fm-3m", "share_of_atoms": 0.286, "formation_energy_eV_per_atom": -1.234, "structure_is_from": "the Materials Project"}], "energy_above_that_mixture_meV_per_atom": 68}, "notes_on_the_results": {"notes": ["Through its 9 O, Eu shares faces with 5 Eu and 4 Ni, edges with 4 Eu, and corners with 8 Eu and 1 Ni. Through its 6 O, Ni shares faces with 8 Eu, and corners with 2 Eu and 4 Ni (Ni–O–Ni 180°).", "Another structure of this formula, one from the Materials Project in space group Cmce, lies 12 meV per atom below the crystal. That structure has a formation energy of −2.601 eV per atom and 12.5 Å³ per atom, and is listed with 14 atoms in its primitive cell. On its own mesh of k-points, that structure's gap is zero in r²SCAN+U (a full calculation may find another magnetic order, and a gap that differs by about 1 eV).", "Its Eu has a moment of about 6 μB, which marks it as trivalent, or nearly so. The real trivalent ion has no moment in its ground state, since its orbital moment, which is left out here, cancels its spin. r²SCAN+U also puts its one empty majority-spin 4f level at or just above the Fermi level, which closes any real gap or makes it far too narrow.", "The starting structure's symmetry leaves electrons in a partly filled degenerate level, so strains that split it were tried too, and led to this state.", "Occupations of the d shells' natural orbitals, out of 1 for each spin, with U = 2.4 eV on Ni: Ni, majority 1.00, 0.99 × 2, 0.97, 0.80 and minority 0.99 × 3, 0.24, 0.21.", "The electrons with a U may settle in several states, and this is the lowest that a search found in this cell.", "The crystal comes out as a metal with its U, which suits insulators: a U favours moments, and an order of charges or orbitals that would open a gap can be missed."]}, "run_times": {"relaxation_and_ground_state": ["The learned potential PET-OMat, first guess at the structure, which DFT may not use (7 atoms): 11 s on 4 vCPUs (Intel Xeon).", "r²SCAN+U single point, 25 runs (spin-polarised): from 8 s (7 atoms, 100 k-points) to 63 s (7 atoms, 1,024 k-points) on 4 vCPUs (Intel Xeon), summing to 8.7 min.", "r²SCAN+U single point, 5 runs (spin-polarised): from 12 s (14 atoms, 288 k-points, light settings) to 34 s (28 atoms, 128 k-points, light settings) on 16 vCPUs (Intel Xeon), summing to 96 s.", "r²SCAN+U search for the lowest filling of the orbitals, 2 runs (7 atoms, 32 k-points, spin-polarised, light settings): 24 to 52 s each on 4 vCPUs (Intel Xeon).", "r²SCAN+U relaxation, 6 runs (spin-polarised): from 11 s (7 atoms, 400 k-points, 7 steps) to 39 s (14 atoms, 225 k-points, 6 steps) on 16 vCPUs, summing to 2.2 min.", "r²SCAN+U single point, 5 runs (spin-polarised): from 29 s (7 atoms, 243 k-points, light settings) to 3.2 min (14 atoms, 200 k-points, light settings) on 4 vCPUs (Intel Xeon), summing to 11 min.", "r²SCAN+U single point (14 atoms, 200 k-points, spin-polarised, light settings): 26 s on 16 vCPUs (Intel Xeon).", "r²SCAN+U relaxation (7 atoms, 1,024 k-points, spin-polarised, 7 steps): 1.8 min on 16 vCPUs (Intel Xeon).", "r²SCAN+U single point with band energies, 2 runs (7 atoms, 1,125 k-points, spin-polarised): 10 s (bands at 31 k-points) and 30 s (bands at 391 k-points) on 16 vCPUs.", "Together these used 3.2 vCPU-hours."]}}